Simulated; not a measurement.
{"formula": "Na4MgTeO6", "space_group": "C2", "property": "point defect", "of": {"defect": "Mg on Te's site"}, "method": {"name": "r²SCAN supercell at one k-point, searched from several starting structures in PBEsol, corrected for its size, and set against HSE06's band edges", "program": "VASP 6.6.1, with our DFT code for the band edges and the permittivity, and pydefect 0.10.1 for the correction"}, "notes": ["Charges from +2 to −4 were calculated, in a supercell of 96 atoms whose images lie 10.9 Å apart. There, at one mean-value k-point, away from Γ, VASP relaxed 32 defect structures with PBEsol, and then, with r²SCAN, the best at each charge that the defect held. A relaxation stops, often at its first step in the second functional, once it is predicted to gain under 4 meV more in the first or 8 meV in the second, and that gain is counted. One that runs out of steps may have up to 50 meV left. The size correction (after Kumagai and Oba) uses a static permittivity of 6.8 to 10.8 by axis.", "Each charge's spin was chosen at a k-point that splits degenerate levels, and in PBEsol unless another came close there, so a higher one may be the true one. Only the nearest neighbours are listed, so longer bonds may be left out.", "The remaining notes are on the crystal's structure and ground state.", "The gap in r²SCAN is typically 20 to 30% too narrow, by our tests."], "caution": "Some of these results are doubtful; see the notes after them.", "structure": {"cell": {"a": 5.449, "b": 9.397, "c": 5.67, "beta": 109.25}, "sites": [["Na", "2a", 0, 0, 0], ["Na", "2a", 0, 0.3177, 0], ["Na", "2a", 0, 0.6637, 0], ["Na", "2b", 0, 0.1597, 0.5], ["Mg", "2b", 0, 0.8273, 0.5], ["Te", "2b", 0, 0.4927, 0.5], ["O", "4c", 0.2001, 0.6477, 0.7077], ["O", "4c", 0.225, 0.4811, 0.296], ["O", "4c", 0.2361, 0.351, 0.709]], "relaxed_in": "r²SCAN", "starting_structure": "a guess, made by putting other elements into another crystal's structure, and relaxing or resizing it with learned potentials"}, "values": {"stable_charges": null, "transition_levels": null, "formation_energy_with_fermi_level_at_valence_band_top_eV": null, "formation_energy_with_fermi_level_in_mid_gap_eV": null}, "ground_state": {"method": "r²SCAN", "program": "our DFT code", "energy_above_hull_meV_per_atom": 0, "magnetic_order": "none"}, "notes_on_the_results": {"notes": ["The band edges are HSE06's, by our DFT code, 4.6 eV apart. Aligned by the mean electrostatic potential, HSE06's valence-band top lies 0.86 eV below r²SCAN's, and its conduction-band bottom 0.27 eV above r²SCAN's, whose gap is 3.48 eV with the supercell's settings. These values leave out spin–orbit coupling, which hardly changes the ground state's gap. Unless it is said below, a deep level stays put while those edges move, so its depth changes by that edge's shift.", "The defect's levels aren't settled, since at a charge of +2 a run didn't finish or didn't settle.", "The study goes on without counting those runs of the defect, so none of the numbers below is settled. As the Fermi level rises through the gap, the defect's charge goes from +1 to −1, then −2, then −3, then −4. (+1/−1) lies 1.66 eV above the valence-band top and 2.95 eV below the conduction-band bottom. It takes more than one electron at once, but there the charge 0 lies 0.08 eV higher, so near that a negative U isn't shown. (−1/−2) lies 2.98 eV above the valence-band top and 1.63 eV below the conduction-band bottom. (−2/−3) isn't settled: it comes out 3.27 eV above the valence-band top and 1.33 eV below the conduction-band bottom, but would move towards the trapped hole's level by as much as that one is too deep. The crossing (−2/−4) doesn't depend on that, and lies 3.93 eV above the valence-band top. (−3/−4) lies 4.60 eV above the valence-band top and 0.01 eV below the conduction-band bottom: its hole traps itself on a single O (one with 2 Mg and 4 Na neighbours). That comes from the closed shell's own orbital, counted from the band edge, which avoids the self-interaction that spreads such a carrier. This level moves with that edge, so HSE06's shift is no part of its depth.", "At a charge of −4, it has 6 O at 2.16 to 2.21 Å, where Te had 6 O at 1.96 Å. At a charge of −2, with two unpaired electrons and 95% of the atoms' spin on four O, it has 6 O at 2.07 to 2.24 Å, where Te had 6 O at 1.96 Å. At a charge of −1, with three unpaired electrons and 97% of the atoms' spin on six O, it has 6 O at 2.06 to 2.09 Å, where Te had 6 O at 1.96 Å. At a charge of +1, with three unpaired electrons and 93% of the atoms' spin on six O, it has 6 O at 1.95 to 2.07 Å, where Te had 6 O at 1.96 Å, and lies 0.3 Å off the site, and two O have formed a bond of 1.44 Å. At a charge of −3 the defect has the trapped hole. 76% of its orbital is on one O, with 13% on another O nearby. The first O's 2 bonds to Mg, of 1.95 to 2.16 Å, lengthen by between 0.10 and 0.14 Å, and its 4 bonds to Na, of 2.19 to 2.25 Å, lengthen by between 0.04 and 0.11 Å.", "Formation energy, not settled: 3.77 eV with the Fermi level in mid-gap (2.76 eV at the valence-band top and −1.50 eV at the conduction-band bottom), under the conditions of growth that favour the defect most, with chemical potentials, counted from the elements at 0 K, of −4.85 eV for Mg and −5.58 eV for Te, in equilibrium with O₂ gas at 1000 K and 1 bar, solid MgO from the Materials Project and solid Na₆TeO₆ (structure by analogy). Under the conditions that favour it least, it costs 4.43 eV more. Where the energy is below zero, the defect would form until it had moved the Fermi level.", "At a charge of +1 the defect can capture an electron from the conduction-band bottom, which frees 2.87 eV. Its luminescence isn't settled, since its levels aren't, so these numbers are only for information. The atoms then move, by 4.0 amu^½ Å in mass-weighted distance, and give 3.09 eV to phonons, which is more than that, so it gives off no light. Of that relaxation, 0.32 eV is the correction for the cell's size, mostly for the ions' polarisation beyond it. The motion and its forces are only those within the cell. By the forces that set off that motion, the phonons' mean energy is 32 meV, and so the Huang–Rhys factor is 96. The two states' parabolas cross 0.00 eV up, which is the classical barrier to capture without light. Any error in HSE06's gap passes into these energies. This capture is at the level (+1/0), 1.74 eV above the valence-band top and 2.87 eV below the conduction-band bottom. That isn't among the levels above, since the state at a charge of 0 misses being stable by 0.08 eV where it comes nearest. In that state, with four unpaired electrons and 94% of the atoms' spin on six O, it has 6 O at 2.01 to 2.11 Å, where Te had 6 O at 1.96 Å.", "At a charge of +2 at least one starting structure didn't settle, or rearranged the whole cell, and is left out. The spin isn't settled, since with one unpaired electron the charge of −1 lies only about 0.04 eV higher than with three.", "Another form of this crystal is 1 meV per atom lower, so this one may be unstable to a distortion that this supercell can't hold."], "on_the_method": {"known_error": "This sort of defect wasn't checked systematically, but donors' levels deeper than 0.1 eV were 0.4 eV from measured ones on average, and anion vacancies' 0.6 eV; formation energies were 0.5 eV off for Schottky and Frenkel pairs, nearly all in halides, and a like calculation of neutral oxygen vacancies was 0.8 eV off."}}, "run_times": {"this_property": ["Our DFT code, r²SCAN single point (12 atoms, 84 k-points): 12 s on 4 vCPUs (Intel Xeon).", "Our DFT code, HSE06 single point with band energies (12 atoms, 36 k-points, bands at 1 k-point): 48 s on 16 vCPUs (Intel Xeon).", "Our DFT code, r²SCAN single point with band energies (12 atoms, 135 k-points, bands at 4 k-points): 17 s on 4 vCPUs (Intel Xeon).", "Our DFT code, r²SCAN DFPT Γ-point phonons, permittivity and Born charges with their ground state (12 atoms, 84 k-points, further k-points of its own for the field's response): 41 s on 16 vCPUs (Intel Xeon).", "pydefect, finite-size charge corrections, 41 runs: 1 to 4 s each on 4 vCPUs, summing to 1.7 min.", "Its runs, timed or not, include those on the perfect crystal, and any on an element, but not those behind its hull of competing phases."]}}